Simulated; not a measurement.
{"formula": "V2Ru5Ge", "space_group": "Pbam", "property": "orbital make-up of the electronic states", "method": {"name": "r²SCAN, with Löwdin's projections of the states", "program": "our DFT code", "known_error": "In our tests on 61 crystals, our DFT code and VASP agreed within 0.05 eV on a centre and 1 point on a share nine times in ten, but another choice of orbitals often changes a share by 10 to 60% of itself, and typically moves a centre by 0.1 eV, or by 0.3 for an early metal's d and 0.7 for a metal's p."}, "notes": ["Our DFT code projects the states on free atoms' orbitals, made orthogonal by Löwdin's method, and our own script averages over energy, so counts and shares are approximate.", "A shell's centre is the mean energy of the middle 80% of its filled states, over all its element's atoms, and its marks are the means around their 10% and 90% points. Its count includes its share of the bonds, so a formally empty shell has one too.", "Energies are from the Fermi level, and states are counted down to −12 eV, or −17 for V 3d, Ge 4s and Ge 4p. A shell may have gaps between its marks, so its centre is a mean and needn't be a level. Weight in a distant band can pull a mark far out, and the centre too.", "Densities of states are of both spins, and are converged to about 5%, except beside narrow peaks and in dips. Those at the Fermi level are averaged over about 0.1 eV, so beside a steep edge they take in its tail.", "The rest of the states lies in shells that aren't named, such as most elements' outer s, or in no orbital, as between the atoms. Most metals' empty p shells aren't projected on, so their neighbours' counts and shares take in part of that weight."], "structure": {"cell": {"a": 5.247, "b": 10.105, "c": 4.055}, "sites": [["V", "4g", 0.1487, 0.1401, 0], ["Ru", "2b", 0, 0, 0.5], ["Ru", "4g", 0.1789, 0.3879, 0], ["Ru", "4h", 0.1184, 0.738, 0.5], ["Ge", "2d", 0, 0.5, 0.5]], "relaxed_in": "r²SCAN", "starting_structure": "a calculated one from the Alexandria database"}, "values": {"filled_shells": {"V 3d": {"electrons_per_atom": 3.7, "centre_eV": -2.54, "lower_mark_eV": -4.9, "upper_mark_eV": -0.7}, "Ru 4d": {"electrons_per_atom": 7.3, "centre_eV": -2.94, "lower_mark_eV": -5.2, "upper_mark_eV": -0.8}, "Ge 4s": {"electrons_per_atom": 1.3, "centre_eV": -10.12, "lower_mark_eV": -10.8, "upper_mark_eV": -5.3}, "Ge 4p": {"electrons_per_atom": 2.9, "centre_eV": -4.49, "lower_mark_eV": -6.3, "upper_mark_eV": -1.4}}, "states_at_the_fermi_level_per_eV_per_atom": 0.52, "mean_states_per_eV_per_atom_in_ranges_from_the_fermi_level": {"−1.5 to 0 eV": 0.94, "−0.3 to 0 eV": 0.48, "0 to 0.3 eV": 0.46, "0 to 1.5 eV": 1.06}, "shares_at_the_fermi_level_percent": {"Ru 4d": 69, "V 3d": 22, "Ge 4p": 2, "Ge 4s": 1, "the rest": 7}, "states_at_the_fermi_level_per_eV_per_atom_of_its_element": {"V 3d": 0.46, "Ru 4d": 0.57, "Ge 4s": 0.026, "Ge 4p": 0.068}}, "ground_state": {"method": "r²SCAN", "program": "our DFT code", "energy_above_hull_meV_per_atom": 12, "magnetic_order": "none"}, "notes_on_the_results": {"notes": ["Within 1.5 eV of the Fermi level the density of states, per eV and atom and averaged over about 0.1 eV, is highest (1.57) at +1.35 eV. Within 1.5 eV of the Fermi level it is lowest (0.39) at +0.30 eV."]}, "run_times": {"this_property": ["Our DFT code, r²SCAN single point with density of states (16 atoms, 252 k-points, 1,456-point k-mesh for the density of states): 60 s on 16 vCPUs (AMD EPYC)."]}}